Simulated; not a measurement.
{"formula": "YZr5O12", "space_group": "P1", "property": "spontaneous polarisation and its reversal", "method": {"name": "r²SCAN, by the Berry phase along a path from a relaxed non-polar structure, at 0 K", "program": "The DFT code, with our own scripts for that structure, the path, the branch and the barrier", "known_error": "In our tests on 22 ferroelectric phases, the polarisation at 0 K was typically 28% from the one measured at finite temperature and usually too high, by half or more in all five with barriers under 5 meV per atom. At worst it was 6.6 times the measured one in SrBi₂Ta₂O₉ and 3.5 times in Sn₂P₂S₆, or 1.9 and 2.3 times other published values, which we took up only after seeing those misses. No measurement tests the barrier or the field."}, "notes": ["The polarisation is the change from the reference, a non-polar structure halfway to the reversed crystal, on the one branch that the Berry phase follows over 10 points of a path from there to the crystal, which are interpolated and not relaxed. It is the charge that this route carries, and one that moves other atoms, or turns whole molecules, can give another size or the opposite sign.", "The components add as vectors along the cell's oblique axes, and so aren't projections.", "The reference was relaxed with its symmetry held, and is given with its own axes, origin and order of sites.", "The ideal field comes from the path's steepest slope of the energy against the polarisation, with the whole crystal turning over at once. Real crystals switch at far lower fields, by moving the walls between domains, if they don't break down first.", "The remaining notes are on the crystal's structure and ground state.", "Where the moments lie on non-metals, the gap in r²SCAN can be far narrower than a hybrid functional's.", "r²SCAN can choose the wrong magnetic order, or give one to a crystal that really has none."], "caution": "Some of these results are doubtful; see the notes after them.", "values": {"spontaneous_polarisation_μC_per_cm2": 115, "switching_barrier_upper_bound_meV_per_atom": 246, "polar_well_depth_upper_bound_meV_per_atom": null, "ideal_switching_field_upper_bound_MV_per_cm": 110, "its_components_along_the_axes_μC_per_cm2": {"a": -1.8, "b": -83.5, "c": 58.9}, "quanta_between_branches_μC_per_cm2": {"a": 39.3, "b": 48.1, "c": 55.7}, "shifts_along_the_polarisation_Å": {"Y": 0.68, "Zr1": 0.62, "Zr2": 1.25, "Zr3": 1.21, "Zr4": 0.11, "Zr5": 0.13, "O1": -0.25, "O2": 0.41, "O3": -0.56, "O4": 0.52, "O5": 0.13, "O6": -0.58, "O7": -0.39, "O8": -0.06, "O9": -0.05, "O10": 0.43, "O11": -0.17, "O12": 0.58}, "reference_band_gap_eV": 0.36, "reference_energy_above_the_crystal_meV_per_atom": 137, "reference_structure": {"space_group": "P-1", "cell": {"a": 5.584, "b": 6.319, "c": 7.616, "alpha": 108.13, "beta": 91.49, "gamma": 115.94}, "sites": [["Y", "1a", 0, 0, 0], ["Zr", "1b", 0, 0, 0.5], ["Zr", "2i", 0.366, 0.7379, 0.0983], ["Zr", "2i", 0.3813, 0.716, 0.5874], ["O", "1e", 0.5, 0.5, 0], ["O", "1g", 0, 0.5, 0.5], ["O", "2i", 0.0098, 0.6208, 0.919], ["O", "2i", 0.202, 0.9926, 0.7409], ["O", "2i", 0.2793, 0.8816, 0.3664], ["O", "2i", 0.3506, 0.3488, 0.574], ["O", "2i", 0.4271, 0.1291, 0.1321]]}}, "structure": {"cell": {"a": 5.208, "b": 6.372, "c": 7.371, "alpha": 107.68, "beta": 90.59, "gamma": 113.01}, "sites": [["Y", "1a", 0, 0, 0], ["Zr", "1a", 0.0631, 0.0391, 0.5143], ["Zr", "1a", 0.346, 0.7063, 0.1787], ["Zr", "1a", 0.3553, 0.6761, 0.6393], ["Zr", "1a", 0.6889, 0.318, 0.839], ["Zr", "1a", 0.6961, 0.3375, 0.3588], ["O", "1a", 0.0029, 0.6427, 0.9738], ["O", "1a", 0.0753, 0.6946, 0.4027], ["O", "1a", 0.2668, 0.974, 0.7522], ["O", "1a", 0.2939, 0.0556, 0.2571], ["O", "1a", 0.3798, 0.399, 0.0015], ["O", "1a", 0.453, 0.3384, 0.6125], ["O", "1a", 0.5006, 0.5799, 0.3836], ["O", "1a", 0.532, 0.7352, 0.9198], ["O", "1a", 0.7491, 0.9858, 0.3006], ["O", "1a", 0.7742, 0.0038, 0.7105], ["O", "1a", 0.804, 0.2677, 0.0912], ["O", "1a", 0.9709, 0.3797, 0.5941]], "relaxed_in": "r²SCAN", "starting_structure": "a calculated one from the Alexandria database"}, "ground_state": {"method": "r²SCAN", "program": "dft", "energy_above_hull_meV_per_atom": 87, "magnetic_order": "ferromagnetic"}, "notes_on_the_results": {"notes": ["The shifts of the crystal's sites run from the reference to the crystal, and are measured from the mean of the O atoms. The largest shift in any direction is 1.31 Å, of Zr.", "The path has a hump, 47% of the way from the crystal to the reference. It may be far smaller or absent on a better path, and another route could be easier. Without the hump, the barrier would be the reference's own height.", "The path has a gap at every point that was calculated.", "Another reference, in space group C2/m, lies 27.1 meV per atom above the crystal. It gives no polarisation, since it came out with no gap, or one under 0.15 eV, which in a magnet may be a failing of the calculation.", "The calculations for the lowest reference didn't settle, so no depth is given for the polar well.", "The search went on to far references, which take a large shear, or a shift of over 1.2 Å for some atom or 0.56 Å as a root mean square, but any that DFT was given couldn't be relaxed, or changed too far as it relaxed.", "The remaining notes are on the crystal's structure and ground state.", "The crystal's relaxation began in space group C2 with 18 atoms in the primitive cell, and didn't keep that symmetry."]}, "run_times": {"this_property": ["r²SCAN relaxation, 10 runs (18 atoms): from 13 s (100 k-points, spin-polarised, 2 steps) to 1.9 min (100 k-points, spin-polarised, 29 steps) on 16 vCPUs (AMD EPYC), summing to 7.7 min.", "r²SCAN single point, 3 runs (18 atoms, spin-polarised): from 26 s to 30 s (both of those: 192 k-points) on 16 vCPUs (AMD EPYC), summing to 83 s.", "r²SCAN single point with band energies, 3 runs (18 atoms, 192 k-points, spin-polarised): from 23 s (bands at 15 k-points) to 42 s (bands at 320 k-points) on 16 vCPUs (AMD EPYC), summing to 90 s.", "r²SCAN single point with Berry-phase polarisation, 12 runs (18 atoms, 120 k-points, spin-polarised): 88 s to 1.9 min each on 16 vCPUs (AMD EPYC), summing to 19 min.", "The learned potential PET-OMat, screening of polarisation-switching paths (18 atoms, 2 paths): 21 s on 4 vCPUs (Intel Xeon).", "Together these used 7.9 vCPU-hours."]}}